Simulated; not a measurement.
{"title": "CH₃F breaking its C–F bond, on bare hexagonal La₂O₃(0001)", "sort": "an etchant's dissociation", "process": "chemical etching, by neutral molecules or atoms in a vacuum, with no ions, light or solvent", "equation": "the surface + CH₃F(g) → CH₃ (on 1 O) + F (on 3 La), with the surface's La55–O82 formed", "notation": "A star marks an atom that is bound to the rest of the solid, a dot a dangling bond, and (g) one molecule or atom in the gas.", "surface": "bare hexagonal La₂O₃(0001).", "molecules": ["CH₃F, fluoromethane"], "series": [{"series": "A molecule breaks one of its bonds on a bare surface (the surface: bare hexagonal La₂O₃(0001))", "what_changes": "the etchant", "here": "CH₃F"}, {"series": "A molecule breaks one of its bonds on a bare surface (the etchant: CH₃F)", "what_changes": "the surface and its site", "here": "bare hexagonal La₂O₃(0001)"}], "method": {"slab": "The slab was cut from the bulk crystal, with 2 layers of five planes, of which the lowest is held. Its back is bare and relaxed. For this record DFT relaxed all but the 45 held atoms of the slab's 90 (La₃₆O₅₄), in a periodic cell of 11.79 by 11.79 Å at 120° (1.20 nm²) that is 27.5 Å high. The cell's sides and the held atoms' places were set beforehand, with our DFT code, another plane-wave PAW code.", "dft": "Plane-wave PAW DFT in VASP 6.6.1, with a cutoff of 500 eV, the Γ point alone, Gaussian smearing of 0.01 eV and a dipole correction. Each gas is one molecule in a box, at the same cutoff. The PAW datasets are VASP's C_GW_new, F_GW_new, H_GW, La_GW and O_GW_new, whose projectors are applied in real space on slabs. Structures were converged on r²SCAN+rVV10's own forces, to 0.03 eV/Å unless a doubt says otherwise, by our optimiser, in which a learned potential only chooses the next point. Each energy is then a single point from a fresh start, with its total moment held at a whole number. Where a closed shell on a slab had orbitals that polarise easily, or a narrow gap, a start with opposed moments was tried too, and a triplet if that won, if the gap was narrow or, in r²SCAN+rVV10, if one atom had filled and empty levels close together. A molecule with a small gap was tried at other total moments. Other methods began from r²SCAN+rVV10's moments, and on a slab kept an open shell's total. The lowest state is given, and that search can miss a lower one. The values in HSE06-D3(BJ), rev-vdW-DF2 and RPBE are such single points on r²SCAN+rVV10's structures, and not those methods' own minima or saddles. RPBE has no dispersion term, so can put a state that dispersion binds, as it does a large adsorbed molecule, far too high. Short launches in RPBE start each run, seed its spins, and print the charges of r²SCAN+rVV10's orbitals, which they then hold still. Their energies and forces, of which VASP can warn, aren't used. HSE06's exact exchange is on VASP's coarser grid (PRECFOCK = Fast), which by an estimate puts about 1% of such cases off by 0.02 to 0.05 eV, or over 10% of a small value.", "search": "Paths were searched with the potential PET-MAD (PET-MAD-S 1.6, learned from r²SCAN without spin), with D3(BJ) added. From 1 choice of reacting atoms it relaxed 98 poses with the bonds half made, tried to climb from 4 of them to saddles, and drove the bonds from 10 other starts, and found 14 paths, repeats included. 3 of the lowest paths were then tried in DFT. The record gives one that runs downhill from the gas if there is one, and otherwise the lowest, preferring those without side reactions. Each saddle has a negative curvature in DFT, and was followed down on both sides. A lower path, or another reaction altogether, may exist. Any barrier between the gas and the path's start wasn't searched for in DFT. Beside those counts, a second search from 23 new starts, with another learned potential, offered DFT one further path. The lowest product was sought from poses of the whole gas, and then by 196 relaxations in another learned potential, with the fragments set down at random sites or as in like cases' products. DFT relaxed 3 of the forms that those searches gave. The times that are listed leave out those searches' runs on the potentials.", "zero_point_terms": "They are harmonic, from the vibrations of 14 atoms at and around the reacting bonds, with all the others held. DFT's are from central differences of 0.03 Å, which soften the turning of an X–H, so that a free H₂'s or HF's reads up to about 200i cm⁻¹. "}, "known_errors": ["This sort of step hasn't been checked against measurements. Where 17 saddles from the same search were set against experiments, mostly for small molecules on silicon and metals, r²SCAN+rVV10's energy from the gas was off by 0.38 eV on average (70% of their mean size), and too low in 16. These checks, and any counts of repeated searches, are from calculations in our DFT code, another code. The quickest 26 of 28 steps that were searched afresh in both codes had the same sort of outcome, though in one a search found only a part of the path. Their r²SCAN+rVV10 barriers and other energies differed by a mean 0.018 eV (under 2%), and by at most 0.05 eV but for two reaction energies (0.13 and 0.28 eV), whose searches probably found different products. The other 2 weren't compared.", "In a random 44 steps with a whole barrier, a harder search from another seed moved that by a mean 0.04 eV (3%), and lowered no highest saddle by over 0.05 eV, but in two it found only a barrier 0.3 or 0.5 eV (5 or 48%) higher. Of eight with a partial or stray path, it lowered one by 1.05 eV (75% of those barriers' mean). Of 11 with no barrier, it gave a saddle in one. ", "Energies are electronic ones, extrapolated to no smearing, with no zero-point, thermal or entropy terms and no spin–orbit coupling. They hold for this slab and coverage, and the slab's size wasn't varied for this case.", "The usual search tries only some starts, at nearby pairs of sites, so for a dissociation it can miss a much easier route, such as an attack from another side or by a farther atom."], "reacting_bonds": {"mechanism_searched": "One C–F bond parts. The halves were drawn towards open atoms of the surface, but are free to end anywhere, or to part further.", "site_and_mechanism": "with F drawn to La and C to O", "bonds_to_break": ["F95–C91"], "pairs_that_the_search_drew_together": ["La73–F95", "O82–C91"]}, "outcome": "One saddle was found on the path.", "values": [{"quantity": "barrier", "definition": "The energy of the saddle less that of the path's start.", "eV": {"r²SCAN+rVV10": 1.95, "HSE06-D3(BJ)": 2.27, "rev-vdW-DF2": 1.84, "RPBE": 2.08}, "agreement": "The slab's 3 methods with dispersion span 0.43 eV, or 22% of r²SCAN+rVV10's value.", "zero_point_term_to_add_eV": {"r²SCAN+rVV10": -0.06}}, {"quantity": "saddle's energy from the gas", "definition": "The energy of the saddle less that of the reactants apart. It's negative where the saddle lies below the gas's level.", "eV": {"r²SCAN+rVV10": 1.52, "HSE06-D3(BJ)": 1.87, "rev-vdW-DF2": 1.48, "RPBE": 2.09}, "agreement": "The slab's 3 methods with dispersion agree on the sign, and span 0.39 eV, or 26% of r²SCAN+rVV10's value. RPBE, without dispersion, has the same sign as r²SCAN+rVV10.", "zero_point_term_to_add_eV": {"r²SCAN+rVV10": -0.03}}, {"quantity": "reverse barrier", "definition": "The energy of the saddle less that of the path's end.", "eV": {"r²SCAN+rVV10": 3.13, "HSE06-D3(BJ)": 3.45, "rev-vdW-DF2": 2.9, "RPBE": 2.91}, "agreement": "The slab's 3 methods with dispersion span 0.55 eV, or 18% of r²SCAN+rVV10's value.", "zero_point_term_to_add_eV": {"r²SCAN+rVV10": -0.06}}, {"quantity": "adsorption energy", "definition": "The energy of the path's start less that of the reactants apart. It's negative where the gas binds, before it reacts. Only places near the reacting sites were searched.", "eV": {"r²SCAN+rVV10": -0.43, "HSE06-D3(BJ)": -0.4, "rev-vdW-DF2": -0.36, "RPBE": 0.01}, "agreement": "The slab's 3 methods with dispersion agree on the sign, and span 0.07 eV, or 16% of r²SCAN+rVV10's value.", "zero_point_term_to_add_eV": {"r²SCAN+rVV10": 0.03}}, {"quantity": "reaction energy", "definition": "The energy of the path's end less that of the reactants apart. It's negative where the step releases energy. The product is the minimum in which this path ends, and may not be the lowest.", "eV": {"r²SCAN+rVV10": -1.61, "HSE06-D3(BJ)": -1.59, "rev-vdW-DF2": -1.42, "RPBE": -0.82}, "agreement": "The slab's 3 methods with dispersion agree on the sign, and span 0.19 eV, or 12% of r²SCAN+rVV10's value. RPBE, without dispersion, has the same sign as r²SCAN+rVV10.", "zero_point_term_to_add_eV": {"r²SCAN+rVV10": 0.04}}], "rate_constants": {"about": "log₁₀ of rates in s⁻¹ over one saddle at one site, by harmonic transition-state theory. Each takes its method's energies, and r²SCAN+rVV10's quantum vibrations of the atoms that the zero-point terms cover, with those under 50 cm⁻¹ raised to that. The spread is that of the methods with dispersion. It isn't the whole error, since tunnelling, other paths, anharmonic motion and the other atoms' entropy are left out. None is given where a barrier is too low for the theory, or from a molecule that the method binds by under 3kT. They haven't been checked against measurements, and aren't rates of growth or etching.", "tables": [{"of": "From the gas over the saddle. It's for a free site and an ideal gas at 1 Torr, and holds while adsorbed molecules mostly desorb again. None is given where they would mostly fill the site.", "rates": [{"celsius": 25, "log10_per_second": {"r²SCAN+rVV10": -23.7, "HSE06-D3(BJ)": -29.4, "rev-vdW-DF2": -23.0, "RPBE": -33.3}, "spread_in_decades": 6.4}, {"celsius": 250, "log10_per_second": {"r²SCAN+rVV10": -12.5, "HSE06-D3(BJ)": -15.8, "rev-vdW-DF2": -12.1, "RPBE": -18.0}, "spread_in_decades": 3.7}, {"celsius": 600, "log10_per_second": {"r²SCAN+rVV10": -6.3, "HSE06-D3(BJ)": -8.3, "rev-vdW-DF2": -6.0, "RPBE": -9.6}, "spread_in_decades": 2.3}]}, {"of": "From the path's start over the saddle. The molecule can desorb instead, so this doesn't rank gases by how readily they react.", "rates": [{"celsius": 25, "log10_per_second": {"r²SCAN+rVV10": -20.4, "HSE06-D3(BJ)": -25.8, "rev-vdW-DF2": -18.6, "RPBE": null}, "spread_in_decades": 7.2}, {"celsius": 250, "log10_per_second": {"r²SCAN+rVV10": -6.7, "HSE06-D3(BJ)": -9.7, "rev-vdW-DF2": -5.6, "RPBE": null}, "spread_in_decades": 4.1}, {"celsius": 600, "log10_per_second": {"r²SCAN+rVV10": 0.7, "HSE06-D3(BJ)": -1.1, "rev-vdW-DF2": 1.4, "RPBE": null}, "spread_in_decades": 2.5}]}, {"of": "Backwards from the path's end over the saddle. ", "rates": [{"celsius": 25, "log10_per_second": {"r²SCAN+rVV10": -39.0, "HSE06-D3(BJ)": -44.4, "rev-vdW-DF2": -35.0, "RPBE": -35.2}, "spread_in_decades": 9.4}, {"celsius": 250, "log10_per_second": {"r²SCAN+rVV10": -16.4, "HSE06-D3(BJ)": -19.5, "rev-vdW-DF2": -14.2, "RPBE": -14.3}, "spread_in_decades": 5.3}, {"celsius": 600, "log10_per_second": {"r²SCAN+rVV10": -4.3, "HSE06-D3(BJ)": -6.2, "rev-vdW-DF2": -3.0, "RPBE": -3.1}, "spread_in_decades": 3.2}]}]}, "notes": ["A separate search over sites and conformers found no product of this equation alone that lies more than 0.05 eV below this path's."], "states": {"about": "All of these are r²SCAN+rVV10's, unless a key names another method. An atom's number is its place in the cell, and a bonded neighbour is any atom within about 1.3 times the sum of the covalent radii, which at a saddle can be a mere contact. Energies count from the surface before the step, with any arriving gas far away. An imaginary wavenumber is from DFT's curvature along a direction that the optimiser's model gave, so its size is roughly a lower limit. Stiff vibrations are the harmonic ones above 1300 cm⁻¹, of the atoms around the reacting bonds alone. A slab's gap and edges are those of the whole thin slab at its k-points, surface states and underside included, so they aren't the material's own. Where a molecule has no bound empty level, its LUMO is a state of its box. The dipole is the whole cell's, and is positive where its positive end is on top. Bader's charges are from VASP's smooth valence density, in basins that critic2 found, and in tests lay up to 0.23 e from those of our DFT code (about 6% of Si's, and 10% of H's). ", "in_order": [{"state": "the surface before the step", "is": "a minimum", "bonded_neighbours_Å": {"La73": "O84 2.35, O82 2.35, O85 2.35, O64 2.72, O68 2.72, O67 2.72", "O82": "La73 2.35, La79 2.35, La74 2.35"}, "bader_charges_e": {"La73": 2.08, "O82": -1.37}, "gap_eV": {"r²SCAN+rVV10": 4.46, "HSE06-D3(BJ)": 5.38}, "band_edges_from_the_vacuum_eV": {"r²SCAN+rVV10": {"highest_filled": -5.8, "lowest_empty": -1.34}, "HSE06-D3(BJ)": {"highest_filled": -6.45, "lowest_empty": -1.07}}, "dipole_e_Å": 0.01}, {"state": "the arriving gas", "is": "a molecule of CH₃F", "lengths_Å": {"F95–C91": 1.39}, "stiff_vibrations_per_cm": [1467, 1481, 1483, 3018, 3108, 3110], "bonded_neighbours_Å": {"C91": "H94 1.09, H92 1.09, H93 1.09, F95 1.39", "F95": "C91 1.39"}, "bader_charges_e": {"C91": 0.56, "F95": -0.67}, "homo_lumo_gap_eV": {"r²SCAN+rVV10": 8.3, "HSE06-D3(BJ)": 9.04}}, {"state": "the path's start", "is": "a minimum", "energy_eV": -0.43, "lengths_Å": {"F95–C91": 1.41, "La73–F95": 4.74, "O82–C91": 4.5}, "stiff_vibrations_per_cm": [1445, 1464, 1485, 3032, 3133, 3145], "bonded_neighbours_Å": {"La73": "O82 2.33, O85 2.34, O84 2.35, O67 2.70, O64 2.74, O68 2.75", "O82": "La74 2.33, La73 2.33, La79 2.35", "C91": "H93 1.09, H94 1.09, H92 1.09, F95 1.41", "F95": "C91 1.41, La79 2.68"}, "bader_charges_e": {"La73": 2.08, "O82": -1.36, "C91": 0.46, "F95": -0.68, "sum over the atoms from the gas": -0.01}, "gap_eV": {"r²SCAN+rVV10": 4.46, "HSE06-D3(BJ)": 5.3}, "dipole_e_Å": 0.23, "other_bonds_since_the_reactants": "La79–F95 formed"}, {"state": "the saddle", "is": "a saddle", "energy_eV": 1.52, "lengths_Å": {"F95–C91": 1.95, "La73–F95": 2.82, "O82–C91": 4.46}, "imaginary_wavenumber_per_cm": 544, "stiff_vibrations_per_cm": [1412, 1447, 3100, 3252, 3268], "bonded_neighbours_Å": {"La73": "O84 2.32, O85 2.35, O82 2.36, O67 2.63, O64 2.86, O68 3.00, F95 2.82", "O82": "La74 2.30, La73 2.36, La79 2.36, La55 2.92", "C91": "H94 1.08, H93 1.08, H92 1.08", "F95": "La79 2.57, La73 2.82, La81 2.86"}, "bader_charges_e": {"La73": 2.1, "O82": -1.36, "C91": 0.11, "F95": -0.7, "sum over the atoms from the gas": -0.26}, "gap_eV": {"r²SCAN+rVV10": 2.27, "HSE06-D3(BJ)": 3.26}, "dipole_e_Å": 0.32, "other_bonds_since_the_reactants": "La55–O82, La79–F95 and La81–F95 formed"}, {"state": "the path's end", "is": "a minimum", "energy_eV": -1.61, "lengths_Å": {"F95–C91": 2.88, "La73–F95": 2.49, "O82–C91": 5.17}, "stiff_vibrations_per_cm": [1462, 1473, 1502, 2898, 2957, 3026], "bonded_neighbours_Å": {"La73": "O84 2.33, O85 2.37, O82 2.39, O67 2.68, O64 2.90, F95 2.49", "O82": "La74 2.30, La79 2.36, La73 2.39, La55 2.62", "C91": "H92 1.10, H94 1.10, H93 1.11, O90 1.41, La81 3.20", "F95": "La79 2.45, La73 2.49, La81 2.93"}, "bader_charges_e": {"La73": 2.13, "O82": -1.36, "C91": 0.59, "F95": -0.82, "sum over the atoms from the gas": -0.29}, "gap_eV": {"r²SCAN+rVV10": 4.25, "HSE06-D3(BJ)": 5.08}, "dipole_e_Å": 0.08, "other_bonds_since_the_reactants": "La55–O82, La79–F95, La81–C91, La81–F95 and O90–C91 formed"}]}, "structures": {"about": "Positions in Å of the reacting groups and the atoms that hold them, with the vacuum along +z. The minima and saddles are r²SCAN+rVV10's. The slab is periodic in its plane, so two bonded atoms may be printed a cell apart.", "the path's start": "La55 -0.01 2.26 12.69; O64 0.00 -0.03 14.16; O67 3.93 -0.01 14.17; O68 2.00 3.42 14.14; La73 1.98 1.12 15.66; La74 0.00 4.55 15.65; La79 -1.96 1.13 15.71; La81 0.00 -2.27 15.66; O82 0.02 2.28 16.19; O84 1.96 -1.14 16.28; O85 3.93 2.26 16.27; O90 -1.98 -1.16 16.27; C91 -2.98 0.47 19.02; H92 -3.89 0.92 18.62; H93 -2.88 0.64 20.09; H94 -2.92 -0.59 18.77; F95 -1.89 1.11 18.39", "the saddle": "La55 -0.01 2.28 12.75; O64 -0.06 -0.26 14.20; O67 3.87 0.04 14.21; O68 2.18 3.55 14.10; La73 1.97 1.04 15.74; La74 0.00 4.64 15.59; La79 -1.98 1.07 15.68; La81 0.00 -2.23 15.75; O82 0.01 2.34 15.67; O84 2.04 -1.22 16.29; O85 3.89 2.24 16.36; O90 -2.10 -1.23 16.54; C91 -1.40 -0.75 18.55; H92 -2.28 -0.13 18.61; H93 -0.56 -0.43 19.15; H94 -1.61 -1.81 18.56; F95 -0.21 0.16 17.30", "the path's end": "La55 -0.01 2.28 12.76; O64 -0.08 -0.36 14.23; O67 3.86 0.02 14.21; O68 2.26 3.61 14.10; La73 1.94 1.01 15.79; La74 0.00 4.66 15.57; La79 -1.93 1.08 15.73; La81 0.08 -2.25 15.79; O82 0.01 2.37 15.38; O84 2.08 -1.25 16.33; O85 3.89 2.22 16.39; O90 -2.13 -1.32 16.71; C91 -2.02 -1.53 18.10; H92 -2.04 -0.60 18.66; H93 -1.06 -2.03 18.37; H94 -2.82 -2.19 18.47; F95 -0.06 0.35 17.13"}, "run_times": ["search for the step's paths with the learned potential PET-MAD and D3(BJ) (95 atoms): 2,504 s on 16 vCPUs (AMD EPYC).", "starts for a second search with the learned potential PET-MAD and D3(BJ) (95 atoms): 298 s on 8 vCPUs (AMD EPYC).", "searches for saddles and their ends with a learned potential, and not DFT (95 atoms): 34 s on one shared H100.", "single points on a second search's paths with the learned potential PET-MAD and D3(BJ) (95 atoms): 45 s on 4 vCPUs (AMD EPYC).", "r²SCAN+rVV10 relaxation in VASP, with the learned potential PET-MAD choosing the steps, 8 runs (90 to 95 atoms): 769 to 4,615 s each on 32 vCPUs (AMD EPYC, Intel Xeon).", "r²SCAN+rVV10 single point in VASP, after a rough start in RPBE, 10 runs (90 to 95 atoms): 297 to 1,554 s each on 32 vCPUs (AMD EPYC, Intel Xeon).", "r²SCAN+rVV10 relaxation of a molecule in VASP, with the learned potential PET-MAD choosing the steps (5 atoms): 391 s on 8 vCPUs (AMD EPYC).", "r²SCAN+rVV10 single point of a molecule in VASP, after a rough start in RPBE (5 atoms): 122 s on 8 vCPUs (AMD EPYC).", "r²SCAN+rVV10 search for saddles and their ends in VASP, with the learned potential PET-MAD choosing the steps (95 atoms): 22,265 s on 32 vCPUs (AMD EPYC).", "rev-vdW-DF2 single point of a molecule in VASP, after a rough start in RPBE (5 atoms): 35 s on 8 vCPUs (AMD EPYC).", "RPBE single point of a molecule in VASP, after a rough start in RPBE (5 atoms): 16 s on 8 vCPUs (AMD EPYC).", "HSE06-D3(BJ) single point of a molecule in VASP, after a rough start in RPBE (5 atoms): 29 s on 8 vCPUs (AMD EPYC).", "rev-vdW-DF2 single point in VASP, after a rough start in RPBE, 4 runs (90 to 95 atoms): 577 to 932 s each on 16 vCPUs (AMD EPYC, Intel Xeon).", "RPBE single point in VASP, after a rough start in RPBE, 4 runs (90 to 95 atoms): 497 to 829 s each on 16 vCPUs (AMD EPYC, Intel Xeon).", "HSE06-D3(BJ) single point in VASP, after a rough start in RPBE, 4 runs (90 to 95 atoms): 943 to 1,434 s each on 32 vCPUs (AMD EPYC, Intel Xeon).", "r²SCAN+rVV10 force constants by finite differences in VASP, 4 runs (90 to 95 atoms): 11,502 to 18,461 s each on 32 vCPUs (AMD EPYC, Intel Xeon).", "r²SCAN+rVV10 force constants by finite differences in VASP (5 atoms): 581 s on 8 vCPUs (AMD EPYC)."]}